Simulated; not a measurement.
{"formula": "ZnP4", "space_group": "P4_12_12", "property": "lattice thermal conductivity", "of": {"temperature_K": 300}, "method": {"name": "harmonic phonons by finite displacements in r²SCAN", "program": "Our DFT code for the forces and phonopy 4.13 for the interpolation, with our own scripts for the force constants and sums", "known_error": "In our tests of r²SCAN, 11 of 136 crystals with a measured structure had an imaginary mode, and in 7 crystals whose lowest mode was at 20i to 73i cm⁻¹, VASP's lay within 9 cm⁻¹ of it."}, "notes": ["The remaining notes are on the crystal's structure and ground state.", "The gap in r²SCAN is typically 20 to 30% too narrow, by our tests."], "caution": "Some of these results are doubtful; see the notes after them.", "values": {"conductivity_W_per_m_K": null}, "structure": {"cell": {"a": 5.021, "c": 14.531}, "sites": [["Zn", "4a", 0.1969, 0.1969, 0], ["P", "8b", 0.0122, 0.8988, 0.1251], ["P", "8b", 0.0748, 0.6813, 0.799]], "relaxed_in": "r²SCAN", "starting_structure": "a calculated one from the Materials Project"}, "ground_state": {"method": "r²SCAN", "program": "our DFT code", "energy_above_hull_meV_per_atom": 49, "magnetic_order": "none"}, "notes_on_the_results": {"notes": ["No conductivity was calculated, since the Boltzmann equation needs every phonon to be real.", "There are imaginary modes at 4 of the 6 wavevectors that were calculated. The lowest calculated mode is 26i cm⁻¹ at Γ. It has 98% of its kinetic energy on Zn, and moves the atoms mostly perpendicular to c. Zn moves furthest. So the crystal would distort at 0 K, unless zero-point motion prevents it. Heat can make such a structure stable, which harmonic phonons can't show."]}, "run_times": {"this_property": ["Our DFT code, r²SCAN single point (20 atoms, 128 k-points): 34 s on 4 vCPUs (AMD EPYC).", "Our DFT code, r²SCAN single point, 70 runs: from 17 s (20 atoms, 128 k-points) to 2.1 min (40 atoms, 64 k-points) on 16 vCPUs, summing to 46 min.", "Our DFT code, r²SCAN DFPT permittivity and Born charges with their ground state (20 atoms, 72 k-points, further k-points of its own for the field's response): 30 s on 16 vCPUs (AMD EPYC).", "phonopy, phonon spectrum and thermal properties from given force constants (20 atoms): 2 s on 4 vCPUs (AMD EPYC).", "phonopy, phonon density of states from given force constants (20 atoms): 2 s on 4 vCPUs (AMD EPYC).", "Together these used 13 vCPU-hours."]}}